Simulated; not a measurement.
{"formula": "CaCrSi4O10", "space_group": "P4/ncc", "property": "electric field gradients and quadrupole couplings", "method": {"name": "r²SCAN+U (U = 1 eV on Cr)", "program": "dft", "known_error": "In our tests on 74 crystals, none a known magnet or with a U, 83 quadrupole couplings lay typically 10% from the measured ones, but small ones can be far off, and in four salts with nearly degenerate d orbitals Fe's Mössbauer splittings were mostly 1.6 to 3 times too large."}, "notes": ["The gradients are for atoms at rest. Vzz is the tensor's principal value of largest size. A coupling is the size of eQVzz/h, for the isotope's tabulated quadrupole moment Q (Stone, IAEA, INDC(NDS)-0833, 2021). A site's number counts its element's sites in the structure's order.", "The gradients are those of the magnetic state, whose order, uneven filling of the orbitals or slight distortion can give a site a gradient or an asymmetry that the structure's symmetry forbids. Where it makes a site's atoms differ, the largest is given. An NQR line leaves out the hyperfine field of that order, which would split it.", "The remaining notes are on the crystal's structure and ground state.", "In our tests on oxides, the gap in r²SCAN with a U missed measured ones by 0.5 eV on average, and was about as often too wide as too narrow.", "r²SCAN+U can choose the wrong magnetic order, or give one to a crystal that really has none."], "caution": "The crystal's structure or ground state is in some doubt; see the notes after the results.", "values": {"sites": {"Ca": {"Vzz_1e21_V_per_m2": 0.74, "asymmetry": 0.0, "isotope": "43Ca", "quadrupole_coupling_size_MHz": 0.731, "highest_NQR_line_MHz": 0.157}, "Cr": {"Vzz_1e21_V_per_m2": 6.22, "asymmetry": 0.0, "isotope": "53Cr", "quadrupole_coupling_size_MHz": 22.6, "highest_NQR_line_MHz": 11.3}, "Si": {"Vzz_1e21_V_per_m2": -3.02, "asymmetry": 0.31}, "O1": {"Vzz_1e21_V_per_m2": 9.73, "asymmetry": 0.09, "Vzz_axis": "towards a neighbouring Si", "isotope": "17O", "quadrupole_coupling_size_MHz": 6.02, "highest_NQR_line_MHz": 1.8}, "O2": {"Vzz_1e21_V_per_m2": 5.05, "asymmetry": 0.7, "Vzz_axis": "towards a neighbouring Si", "isotope": "17O", "quadrupole_coupling_size_MHz": 3.13, "highest_NQR_line_MHz": 0.869}, "O3": {"Vzz_1e21_V_per_m2": 8.69, "asymmetry": 0.33, "Vzz_axis": "at right angles to c", "isotope": "17O", "quadrupole_coupling_size_MHz": 5.38, "highest_NQR_line_MHz": 1.58}}}, "structure": {"origin_choice": 2, "cell": {"a": 7.389, "c": 15.155}, "sites": [["Ca", "4b", 0.75, 0.25, 0], ["Cr", "4c", 0.25, 0.25, 0.0795], ["Si", "16g", 0.0022, 0.0781, 0.3526], ["O", "8f", 0.5428, 0.4572, 0.25], ["O", "16g", 0.0004, 0.1457, 0.0815], ["O", "16g", 0.0004, 0.2043, 0.8729]], "relaxed_in": "r²SCAN+U (U = 1 eV on Cr)", "starting_structure": "a measured one from the Crystallography Open Database"}, "ground_state": {"method": "r²SCAN+U", "program": "dft", "energy_above_hull_meV_per_atom": 24, "magnetic_order": "antiferromagnetic", "kind_of_order_is_decided_in_this_method": false}, "notes_on_the_results": {"notes": ["By Löwdin's projections, O1's p orbital along the axis of Vzz holds 1.60 electrons, and the two across it 1.82 each on average; O2's p orbital along the axis of Vzz holds 1.65 electrons, and the two across it 1.77 each on average; O3's p orbital along the axis of Vzz holds 1.60 electrons, and the two across it 1.81 each on average. These counts move charge from anions to cations, so they compare only between sites with like neighbours, and to about 0.03 electron. In our tests such counts followed large changes of a gradient, but not always those of about 10%.", "The remaining notes are on the crystal's structure and ground state.", "The lowest calculated mixture of competing phases rests on the fitted energy of Cr, with which that metal's compounds are usually off by 0.1 eV for each of its atoms, and seldom by over 0.3. Alloys and other metal-rich compounds of Cr are left out in r²SCAN+U, and one of them might lower the mixture.", "The magnetic order is undecided, since the lowest states are too close to rank with confidence.", "The gap depends on the order: in r²SCAN+U and on the same k-points, another state, with a net moment of 2.0 μB per formula unit, has a gap that is 0.14 eV narrower.", "The electrons with a U may settle in several states, and this is the lowest that a search found in this cell."]}, "run_times": {"this_property": ["r²SCAN+U single point with electric field gradients (64 atoms, 75 k-points, spin-polarised): 1.8 min on 16 vCPUs (AMD EPYC).", "r²SCAN+U single point (64 atoms, 75 k-points, spin-polarised): 2.1 min on 16 vCPUs (AMD EPYC).", "Together these used 62 vCPU-minutes."]}}